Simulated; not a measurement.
{"material": "amorphous SiO₂/largely crystalline HfO₂ with an oxide layer of 75% Dy and 25% La", "family": "dipole layers between amorphous silica and largely crystalline hafnia", "design": {"dopant": "La", "codopant": "Dy", "share": 75}, "added_cations_1e14_per_cm2": {"Dy": 5.44, "La": 1.81}, "method": "Learned potentials made this structure. NEP89 quenched the two films, and PET-MAD relaxed them, and then, with every mass set to 25 u, melted the middle of the stack at 5000 K, held it at 3200 K for 4.5 ps, cooled it to 1400 K in 9 ps and then to 100 K, and relaxed it. r²SCAN in our DFT code at 500 eV (PAW, Γ point, dipole correction) then relaxed it for up to 12 steps, towards 0.12 eV/Å. Atoms tagged 0 stayed where the potentials put them, and those tagged 2 moved as one body. The undoped stacks' and crystalline oxides' values were calculated beforehand in our DFT code, with the same PAW files. A threshold shift is the vacuum step of a blank, which is the same stack with a layer of HfO₂, less this stack's. The learned potential is poor for open 4f shells, so it melted Y in place of Dy, and only the DFT relaxation tells the two apart. There Dy is trivalent, with its 4f electrons held in the core, so their levels are left out of the gap.", "check_against_measurements": "This method missed its check: for six elements, differences between mean shifts were 0.32 V off, where 0.25 was allowed and predicting no change gives 0.44. That supports a large change's direction, and not its size. The other quantities are unchecked. Measured with Dy alone, in other stacks: about −0.25 V from a 1 nm cap, of which an unknown share reached the interface (Van Elshocht et al., Journal of Vacuum Science and Technology B 27, 209, 2009).", "limits": "There is no silicon channel, gate metal or fixed charge, and the layer was put at the interface by hand. The potentials have no explicit long-range electrostatics. PET-MAD's energies favour large dipoles more than r²SCAN's do, so it probably exaggerates differences between layers. The slab's free faces can set its gap. The melt's height is fixed by an assumed volume for each oxide, which the added thickness mostly repeats.", "note": "This is one small glass. Its step scatters from glass to glass by 0.6 to 1.2 V, depending on the layer, so only the mean of many is a prediction. A state's shares are as our DFT code divides it among the atoms, and another division would give other shares.", "caution": "Some of these results are doubtful; see the notes after them.", "zero_of_the_shifts": "The blank only adds HfO₂ to HfO₂, which should shift nothing, yet its vacuum step lies 0.26 ± 0.05 V from that of the stack with no layer, for an unknown cause. So the zero of these shifts is unsure by about that much, and those from the blank were mostly more negative than the measured ones.", "threshold_shift_of_all_cells_V": {"mean": -0.403, "standard_error": 0.076, "cells": 128, "mean_from_the_stack_with_no_layer": -0.138}, "r2SCAN": {"vacuum_step_hafnia_less_silica_eV": -0.365, "slab_gap_eV": 4.071, "highest_filled_state_shares": {"O": 0.95, "Si": 0.0, "Hf": 0.05, "Dy": 0.0, "La": 0.0}, "lowest_empty_state_shares": {"O": 0.47, "Si": 0.05, "Hf": 0.07, "Dy": 0.14, "La": 0.27}, "threshold_shift_V": -0.182, "largest_force_left_eV_per_angstrom": 0.819, "dopants": {"Dy": {"effective_coordination_number": 5.34, "oxygen_bond_angstrom": 2.263, "share_of_its_oxygens_on_Si": 0.46, "share_of_its_oxygens_on_Hf": 0.58}, "La": {"effective_coordination_number": 5.49, "oxygen_bond_angstrom": 2.42, "share_of_its_oxygens_on_Si": 0.4, "share_of_its_oxygens_on_Hf": 0.5}}, "Si_O_Si_bridges": 42, "oxygens_on_one_Si": 12, "O_O_bonds": 0}, "structure_from_the_learned_potentials": {"cell_angstrom": [10.5, 10.5, 29.0], "elements": "O O Si Si O O O O O Si O O O Si Si Si O O Si O Si O O Si O Si O Si O O O O O O O Si Si O Si O Si Si Si O O O Si Si O Si O O O O Si O O Si O O O O O O Si O O O O O Si O Hf O O O O Hf Hf Hf O O O O O Hf O Hf O Hf O O O O Hf Hf O O Hf O O O Hf Hf Hf O O O O Hf O O Hf O O Hf Hf O O O O O O O O Hf O Hf O O O O Hf O O O Hf Hf O Hf O O Hf O O Dy Dy La O O O O O O Dy O Dy Dy Dy O La O O O", "tags": "01011100010100111110101100111011011000000010000101000001101110110101001122121222111121212111222212121112122211222112112212211112111212212221121211111111111111111111", "positions_angstrom": [[4.548, 9.423, 6.113], [9.718, 3.332, 9.274], [1.286, 8.733, 8.722], [0.72, 2.75, 9.447], [2.945, 8.318, 14.519], [3.415, 0.592, 10.274], [8.358, 1.677, 8.283], [8.595, 7.397, 7.577], [8.01, 4.345, 7.388], [3.921, 6.434, 10.088], [7.079, 8.586, 5.624], [1.124, 1.885, 10.769], [4.397, 6.359, 8.5], [4.321, 5.8, 7.004], [5.559, 8.57, 11.615], [4.474, 8.745, 14.548], [9.634, 5.822, 9.807], [7.107, 1.245, 14.24], [0.005, 5.954, 12.944], [0.946, 1.65, 8.265], [9.343, 7.24, 9.048], [2.76, 8.645, 8.035], [5.908, 1.329, 9.489], [4.724, 3.941, 11.828], [8.089, 6.135, 5.397], [7.242, 4.876, 6.044], [6.454, 9.599, 10.705], [4.347, 1.747, 9.605], [5.422, 7.468, 15.029], [6.336, 0.711, 5.141], [4.504, 7.856, 10.648], [2.292, 6.39, 10.266], [6.229, 2.314, 7.181], [8.359, 7.242, 16.501], [8.884, 8.856, 18.399], [0.662, 1.818, 6.654], [0.393, 9.435, 6.047], [3.767, 2.085, 8.115], [6.037, 2.273, 5.583], [2.039, 2.406, 6.079], [8.977, 3.139, 7.852], [6.831, 1.205, 8.181], [1.93, 0.388, 10.927], [0.237, 0.528, 5.748], [6.647, 10.227, 7.56], [4.456, 2.57, 5.442], [3.451, 2.866, 6.698], [7.904, 9.082, 11.271], [1.895, 8.942, 5.606], [0.841, 5.548, 10.138], [9.952, 2.892, 6.57], [6.951, 3.549, 5.072], [3.434, 4.455, 6.98], [9.718, 8.455, 5.454], [8.378, 7.651, 5.989], [4.284, 3.003, 10.568], [1.47, 4.202, 9.396], [3.227, 8.516, 6.461], [0.984, 5.32, 14.069], [0.085, 7.504, 12.592], [1.825, 0.15, 12.496], [3.613, 6.975, 6.133], [8.534, 10.238, 12.219], [4.639, 5.408, 11.093], [6.135, 9.835, 6.063], [0.521, 4.992, 11.674], [0.512, 7.299, 8.899], [9.007, 5.512, 13.535], [0.296, 9.447, 7.66], [5.799, 5.492, 6.437], [8.44, 0.391, 13.806], [1.3, 9.628, 10.07], [1.454, 0.106, 22.399], [5.289, 8.86, 21.92], [8.766, 9.449, 14.591], [0.086, 0.109, 23.872], [1.258, 7.143, 20.239], [9.292, 1.855, 23.499], [1.454, 7.106, 22.398], [9.292, 8.854, 23.502], [6.181, 3.691, 12.435], [6.535, 1.768, 17.793], [4.579, 3.705, 16.11], [8.891, 5.184, 18.475], [5.334, 7.108, 23.878], [7.773, 7.108, 18.537], [8.146, 0.105, 23.927], [5.154, 5.245, 19.822], [2.566, 1.856, 22.115], [10.477, 5.475, 19.782], [8.661, 0.277, 16.862], [1.271, 0.046, 20.09], [0.087, 7.108, 23.872], [8.146, 3.606, 23.926], [4.039, 8.854, 23.503], [6.703, 7.106, 22.404], [6.233, 5.53, 17.902], [0.039, 5.361, 21.914], [2.099, 0.048, 17.747], [7.814, 1.856, 22.116], [4.0, 6.997, 19.752], [0.91, 8.668, 18.067], [5.152, 5.613, 16.146], [1.454, 3.606, 22.398], [5.169, 8.8, 19.736], [8.146, 7.105, 23.928], [5.335, 0.107, 23.876], [7.815, 5.357, 22.115], [0.847, 10.376, 16.085], [9.692, 9.006, 16.491], [7.817, 8.855, 22.116], [5.335, 3.607, 23.878], [4.038, 5.355, 23.504], [8.453, 3.527, 16.229], [0.757, 3.623, 20.239], [4.039, 1.854, 23.505], [7.643, 0.18, 18.658], [6.478, 7.112, 20.2], [0.04, 8.86, 21.915], [5.288, 5.36, 21.92], [3.739, 4.163, 19.191], [0.086, 3.607, 23.87], [2.894, 3.606, 23.926], [3.439, 6.27, 16.973], [1.039, 1.771, 18.103], [0.011, 1.738, 19.853], [6.682, 3.891, 20.053], [6.704, 0.105, 22.404], [9.187, 0.127, 20.049], [8.92, 2.3, 18.757], [6.696, 5.269, 14.902], [2.894, 0.105, 23.926], [2.504, 7.232, 18.444], [0.039, 1.86, 21.913], [2.568, 8.856, 22.112], [6.344, 10.437, 20.241], [9.29, 5.355, 23.5], [6.703, 3.606, 22.404], [5.288, 1.861, 21.92], [7.52, 3.566, 18.165], [1.144, 5.594, 18.13], [2.893, 7.105, 23.925], [10.336, 8.87, 19.858], [2.566, 5.356, 22.113], [9.622, 1.538, 14.02], [7.578, 7.198, 14.362], [7.652, 3.599, 13.949], [10.318, 5.484, 16.113], [1.122, 3.343, 15.782], [3.453, 1.349, 17.165], [4.799, 10.037, 15.418], [4.917, 9.078, 12.971], [8.784, 8.394, 10.077], [0.239, 7.667, 15.465], [1.108, 8.989, 13.866], [9.215, 7.112, 20.036], [5.349, 1.462, 15.979], [10.009, 1.882, 16.308], [2.724, 3.46, 17.446], [6.445, 8.838, 18.217], [1.552, 3.13, 13.399], [3.569, 3.73, 12.952], [3.469, 9.187, 18.559], [7.08, 7.868, 12.157]]}, "structure_after_r2SCAN": {"cell_angstrom": [10.5, 10.5, 29.0], "elements": "O O Si Si O O O O O Si O O O Si Si Si O O Si O Si O O Si O Si O Si O O O O O O O Si Si O Si O Si Si Si O O O Si Si O Si O O O O Si O O Si O O O O O O Si O O O O O Si O Hf O O O O Hf Hf Hf O O O O O Hf O Hf O Hf O O O O Hf Hf O O Hf O O O Hf Hf Hf O O O O Hf O O Hf O O Hf Hf O O O O O O O O Hf O Hf O O O O Hf O O O Hf Hf O Hf O O Hf O O Dy Dy La O O O O O O Dy O Dy Dy Dy O La O O O", "tags": "01011100010100111110101100111011011000000010000101000001101110110101001122121222111121212111222212121112122211222112112212211112111212212221121211111111111111111111", "positions_angstrom": [[4.548, 9.423, 6.113], [9.703, 3.271, 9.303], [1.286, 8.733, 8.722], [0.717, 2.72, 9.439], [3.102, 8.368, 14.914], [3.42, 0.458, 10.133], [8.358, 1.677, 8.283], [8.595, 7.397, 7.577], [8.01, 4.345, 7.388], [3.923, 6.316, 10.052], [7.079, 8.586, 5.624], [1.187, 1.839, 10.741], [4.397, 6.359, 8.5], [4.321, 5.8, 7.004], [5.44, 8.466, 11.574], [4.699, 8.405, 14.563], [9.683, 5.708, 9.691], [7.064, 0.949, 13.859], [0.232, 5.721, 12.736], [0.946, 1.65, 8.265], [9.363, 7.145, 8.999], [2.76, 8.645, 8.035], [5.912, 1.377, 9.498], [4.97, 3.865, 11.7], [8.089, 6.135, 5.397], [7.242, 4.876, 6.044], [6.279, 9.474, 10.587], [4.324, 1.695, 9.602], [5.443, 6.926, 14.589], [6.336, 0.711, 5.141], [4.317, 7.742, 10.714], [2.316, 6.219, 10.208], [6.229, 2.314, 7.181], [8.413, 6.761, 16.068], [8.956, 8.342, 17.94], [0.662, 1.818, 6.654], [0.393, 9.435, 6.047], [3.767, 2.085, 8.115], [6.037, 2.273, 5.583], [2.039, 2.406, 6.079], [8.977, 3.139, 7.852], [6.831, 1.205, 8.181], [1.973, 0.331, 10.874], [0.237, 0.528, 5.748], [6.647, 10.227, 7.56], [4.456, 2.57, 5.442], [3.451, 2.866, 6.698], [7.742, 8.923, 11.079], [1.895, 8.942, 5.606], [0.87, 5.423, 10.02], [9.952, 2.892, 6.57], [6.951, 3.549, 5.072], [3.434, 4.455, 6.98], [9.718, 8.455, 5.454], [8.378, 7.651, 5.989], [4.084, 2.826, 10.729], [1.48, 4.131, 9.174], [3.227, 8.516, 6.461], [1.271, 5.094, 13.812], [0.424, 7.218, 12.231], [1.994, 0.098, 12.449], [3.613, 6.975, 6.133], [8.475, 10.075, 11.91], [4.828, 5.262, 10.856], [6.135, 9.835, 6.063], [0.62, 4.687, 11.478], [0.512, 7.299, 8.899], [9.235, 5.241, 13.287], [0.296, 9.447, 7.66], [5.799, 5.492, 6.437], [8.393, 0.05, 13.512], [1.257, 9.588, 10.087], [1.526, -0.435, 21.906], [5.361, 8.319, 21.427], [8.636, 9.052, 14.193], [0.158, -0.431, 23.379], [1.348, 6.622, 19.739], [9.363, 1.315, 23.006], [1.526, 6.565, 21.905], [9.363, 8.313, 23.009], [6.482, 3.424, 11.919], [6.675, 1.298, 17.441], [4.622, 3.118, 15.735], [9.004, 4.721, 17.999], [5.406, 6.568, 23.385], [7.859, 6.576, 18.11], [8.218, -0.435, 23.435], [5.238, 4.695, 19.325], [2.638, 1.315, 21.623], [10.588, 4.952, 19.314], [8.706, -0.162, 16.429], [1.338, -0.514, 19.655], [0.159, 6.568, 23.38], [8.218, 3.066, 23.433], [4.11, 8.314, 23.01], [6.775, 6.565, 21.911], [6.312, 4.97, 17.398], [0.111, 4.821, 21.422], [2.224, -0.542, 17.113], [7.886, 1.315, 21.623], [4.078, 6.446, 19.258], [0.987, 8.143, 17.539], [5.196, 4.999, 15.602], [1.526, 3.065, 21.906], [5.228, 8.248, 19.274], [8.217, 6.564, 23.436], [5.406, -0.433, 23.384], [7.887, 4.816, 21.622], [0.799, 9.915, 15.555], [9.672, 8.558, 16.016], [7.889, 8.314, 21.623], [5.407, 3.067, 23.385], [4.11, 4.814, 23.011], [8.544, 3.103, 15.767], [0.909, 3.097, 19.746], [4.111, 1.314, 23.012], [7.674, -0.41, 18.204], [6.552, 6.568, 19.73], [0.112, 8.319, 21.423], [5.36, 4.82, 21.428], [3.836, 3.568, 18.77], [0.158, 3.066, 23.378], [2.966, 3.066, 23.433], [3.568, 5.727, 16.531], [1.234, 1.172, 17.624], [0.152, 1.217, 19.364], [6.802, 3.384, 19.587], [6.775, -0.436, 21.912], [9.261, -0.344, 19.508], [9.209, 1.956, 18.185], [6.812, 4.765, 14.427], [2.966, -0.435, 23.434], [2.601, 6.711, 17.948], [0.111, 1.32, 21.421], [2.639, 8.315, 21.619], [6.382, 9.903, 19.764], [9.362, 4.815, 23.008], [6.774, 3.066, 21.911], [5.36, 1.32, 21.427], [7.659, 3.09, 17.73], [1.256, 5.059, 17.664], [2.965, 6.565, 23.433], [10.441, 8.367, 19.365], [2.638, 4.815, 21.621], [9.557, 1.178, 13.744], [7.637, 6.754, 13.999], [7.901, 3.16, 13.504], [10.358, 5.042, 15.734], [1.22, 2.921, 15.358], [3.511, 0.761, 16.463], [5.536, 9.44, 15.448], [4.807, 8.935, 12.952], [8.691, 8.235, 9.986], [0.208, 7.276, 14.915], [1.381, 8.702, 13.645], [9.318, 6.603, 19.57], [5.572, 1.029, 15.608], [10.098, 1.454, 15.937], [2.8, 2.874, 17.038], [6.535, 8.282, 17.79], [2.04, 3.02, 13.168], [4.073, 3.948, 13.049], [3.553, 8.658, 18.079], [6.948, 7.712, 11.978]]}, "notes_on_the_results": {"known_limit": "Where our DFT code holds a lanthanide's 4f shell in the core, it uses pslibrary's PAW files with an added f projector. That projector was set by agreement with VASP, so a repeat in VASP isn't wholly independent. "}, "run_times": ["melt and quench of 2 cells with the learned potential PET-MAD, 64 runs (164 atoms): 2,496 to 7,906 s each on 4 vCPUs (AMD EPYC, Intel Xeon).", "r²SCAN relaxation in our DFT code, 128 runs (164 atoms): 144 to 1,318 s each on 16 vCPUs (AMD EPYC, Intel Xeon).", "HSE06 single point in our DFT code, 4 runs (164 atoms): 440 to 667 s each on 16 vCPUs (AMD EPYC)."]}